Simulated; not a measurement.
{"formula": "C6H3Cl2OTl", "space_group": "P2_1/c", "property": "point defect", "of": {"defect": "C vacancy", "site": ["C", "4e", 0.4622, 0.194, 0.6004]}, "method": {"name": "DD-RSH-CAM supercell at one k-point, with the atoms held where r²SCAN+rVV10 left them after a search in PBEsol, and corrected for its size", "program": "VASP 6.6.1, with our DFT code for the band gap and the permittivities, and pydefect 0.10.1 for the correction"}, "notes": ["The remaining notes are on the crystal's structure and ground state.", "The gap in r²SCAN+rVV10 is typically 20 to 30% too narrow, by our tests.", "With spin–orbit coupling a gap in r²SCAN+rVV10 is usually too narrow, so it needn't be nearer the real one than the gap without."], "caution": "Some of these results are doubtful; see the notes after them.", "structure": {"cell": {"a": 3.808, "b": 19.86, "c": 9.657, "beta": 94.3}, "sites": [["Tl", "4e", 0.24, 0.0747, 0.0988], ["H", "4e", 0.1439, 0.6797, 0.5725], ["H", "4e", 0.2098, 0.1124, 0.4858], ["H", "4e", 0.4064, 0.2311, 0.5197], ["C", "4e", 0.2848, 0.6643, 0.6691], ["C", "4e", 0.3582, 0.7107, 0.7741], ["C", "4e", 0.3549, 0.1275, 0.5816], ["C", "4e", 0.3863, 0.5963, 0.6866], ["C", "4e", 0.4293, 0.0803, 0.6851], ["C", "4e", 0.4622, 0.194, 0.6004], ["O", "4e", 0.3197, 0.5519, 0.5871], ["Cl", "4e", 0.2097, 0.7068, 0.2471], ["Cl", "4e", 0.282, 0.5021, 0.1583]], "relaxed_in": "r²SCAN+rVV10", "starting_structure": "a measured one from the Crystallography Open Database"}, "values": {"stable_charges": null, "transition_levels": null}, "ground_state": {"method": "r²SCAN+rVV10", "program": "our DFT code", "energy_above_hull_meV_per_atom": 339, "magnetic_order": "none"}, "notes_on_the_results": {"notes": ["Charges from +2 to −2 were calculated, in a supercell of 156 atoms whose images lie 10.6 Å apart. There, at one mean-value k-point, away from Γ, VASP relaxed ten defect structures with PBEsol, and then, with r²SCAN+rVV10, the best at each charge that the defect held. A relaxation stops, often at its first step in the second functional, once it is predicted to gain under 4 meV more in the first or 8 meV in the second, and that gain is counted. One that runs out of steps may have up to 50 meV left. The size correction (after Kumagai and Oba) uses a static permittivity taken as 4.3 to 5.6 by axis. In our DFT code's perturbation theory with r²SCAN a polar vibration is too near zero in frequency to fix the permittivity, and that vibration is taken as real and very soft. Of three sites it is on the one that is lowest at a charge of 0, by 0.01 and 0.24 eV in PBEsol. Its other charges were started only there, and on another site its levels may differ. Of the six sites that C has, only three were calculated.", "VASP then ran DD-RSH-CAM on five of the defect's structures and on the perfect cell, with the atoms held. Those are the states that were stable in r²SCAN or might become so, and the hybrid hasn't tested any other charge. The valence-band top is the perfect cell's highest level, moved by r²SCAN's step from its k-point to the true top, and the gap of 4.9 eV is DD-RSH-CAM's by our DFT code. These values leave out spin–orbit coupling, which narrows the ground state's gap by 0.20 eV. DD-RSH-CAM's share of exact exchange falls from 100% at short range to 29% at long range, which is the inverse of the crystal's electronic permittivity, and is half way between at 0.4 Å.", "Its levels in DD-RSH-CAM aren't settled, since not every run finished soundly.", "Counting from the valence-band top, the study from r²SCAN+rVV10's energies, in HSE06's gap of 3.8 eV, has (+1/0) at 0.43 eV; (0/−2) at 3.73 eV. That puts (+1/0) 3.35 eV and (0/−2) 0.05 eV below HSE06's conduction-band bottom. Not all of that study's levels are settled.", "These further numbers aren't settled. By DD-RSH-CAM's own states, at +1, 0, −1 and −2, (+1/0) lies 1.17 eV above the valence-band top, and (0/−2) lies 0.30 eV below the conduction-band bottom."], "on_the_method": {"known_error": "This sort of defect wasn't checked systematically, but donors' levels deeper than 0.1 eV were 0.4 eV from measured ones on average, and anion vacancies' 0.2 eV."}}, "run_times": {"this_property": ["Our DFT code, r²SCAN DFPT permittivity and Born charges with their ground state (52 atoms, 16 k-points, further k-points of its own for the field's response): 2.6 min on 16 vCPUs (Intel Xeon).", "Our DFT code, RPA@r²SCAN dielectric matrix at one q-point with its ground state (52 atoms, 2 k-points, 3,038 empty bands, 100 eV screening cutoff): 6.1 min on 16 vCPUs (Intel Xeon).", "Our DFT code, DD-RSH-CAM single point (52 atoms, 10 k-points): 4.2 min on 32 vCPUs (Intel Xeon).", "Our DFT code, DD-RSH-CAM's screened stand-in single point with band energies (52 atoms, 10 k-points, bands at 5 k-points): 3.9 min on 32 vCPUs (Intel Xeon).", "Our DFT code, r²SCAN single point, 2 runs (52 atoms): 10 s (16 k-points) and 22 s (54 k-points) on 16 vCPUs (AMD EPYC).", "Our DFT code, r²SCAN single point with band energies, 4 runs (52 atoms): from 15 s (28 k-points, bands at 4 k-points) to 24 s (16 k-points, bands at 48 k-points) on 16 vCPUs (AMD EPYC), summing to 81 s.", "Our DFT code, HSE06 single point with band energies (52 atoms, 10 k-points, bands at 5 k-points): 3.8 min on 32 vCPUs (AMD EPYC).", "Our DFT code, r²SCAN DFPT Γ-point phonons, permittivity and Born charges with their ground state (52 atoms, 16 k-points, further k-points of its own for the field's response): 4.2 min on 16 vCPUs (AMD EPYC).", "pydefect, finite-size charge corrections, 14 runs: 2 to 5 s each on 4 vCPUs, summing to 46 s.", "Its runs, timed or not, include those on the perfect crystal, and the semilocal search for the defect's structures."]}}